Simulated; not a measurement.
{"formula": "Ca5FeO6", "space_group": "C2/m", "property": "phonon spectrum", "method": {"name": "harmonic phonons by finite displacements in r²SCAN+U", "program": "The DFT code for the forces and phonopy 4.13 for the interpolation, with our own scripts for the force constants and sums", "known_error": "In our tests of r²SCAN on magnetic insulators, mostly with a U, the highest optical frequency at Γ, without any longitudinal shift, was typically 1% from the measured one and at worst 35% (17 crystals), and the entropy, which lacks the spins' part, up to 22% too low (4)."}, "notes": ["The force constants are from frozen waves at 6 distinct wavevectors, on a superlattice that is at least 11 Å across.", "The LO–TO splitting is from Born charges and ε∞ found by perturbation theory with PBEsol+U, on the crystal as relaxed in PBEsol+U, with a U of 3.5 eV on Fe, so the longitudinal modes and the highest frequency are less sure than the rest.", "The optical frequencies at Γ are without the shift of the longitudinal modes.", "The sums over the modes are given whether or not the crystal survives to each temperature, and leave out anharmonicity, thermal expansion and the spins' part.", "An instability between the calculated wavevectors could be missed, as could a weak one to a uniform strain.", "The Debye temperature is that of a Debye spectrum with the same mean frequency, and can lie far from the usual one, which rests on the sound waves.", "The dispersion's lines are in the reciprocal axes of the conventional cell, and run from Γ up to the wave that doubles the primitive cell. A point with * is interpolated, which is least sure for the lowest branches, and can make a real mode imaginary. At ζ = 0 the longitudinal modes have their shift for that direction.", "Wavevectors q are in the reciprocal axes of the conventional cell. After ≡ comes the shortest equivalent one.", "The remaining notes are on the crystal's structure and ground state.", "In our tests on oxides, the gap in r²SCAN with a U missed measured ones by 0.5 eV on average, and was about as often too wide as too narrow.", "r²SCAN+U can choose the wrong magnetic order, or give one to a crystal that really has none."], "caution": "The crystal's structure or ground state is in some doubt; see the notes after the results.", "structure": {"cell": {"a": 5.752, "b": 10.073, "c": 5.743, "beta": 108.51}, "sites": [["Ca", "2a", 0, 0, 0], ["Ca", "4g", 0, 0.335, 0], ["Ca", "4h", 0, 0.1695, 0.5], ["Fe", "2d", 0, 0.5, 0.5], ["O", "4i", 0.2674, 0, 0.7313], ["O", "8j", 0.2484, 0.1646, 0.2476]], "relaxed_in": "r²SCAN+U (U = 2.5 eV on Fe)", "starting_structure": "a calculated one from the Alexandria database"}, "values": {"has_imaginary_modes": false, "highest_frequency_cm-1": 576, "optical_frequencies_at_gamma_cm-1": [131, 140, 165, 198, 201, 202, 206, 230, 234, 258, 260, 262, 276, 282, 282, 297, 302, 307, 323, 337, 348, 356, 358, 359, 362, 373, 390, 401, 408, 418, 424, 443, 491], "highest_longitudinal_frequency_at_gamma_cm-1": 576, "frequencies_at_zone_boundary_cm-1": {"q = (1, 0, 0) ≡ (0, 1, 0)": [101, 135, 138, 142, 146, 166, 187, 199, 199, 207, 217, 227, 236, 242, 248, 252, 262, 279, 297, 324, 324, 330, 333, 345, 351, 355, 358, 363, 374, 378, 418, 419, 441, 488, 521, 522], "q = (0, 0, 1/2)": [105, 115, 124, 126, 149, 171, 182, 205, 212, 224, 236, 236, 237, 261, 262, 275, 276, 283, 301, 302, 304, 326, 342, 343, 351, 354, 364, 365, 372, 378, 415, 421, 433, 439, 539, 552], "q = (1/2, 1/2, 0)": [116, 126, 139, 144, 146, 172, 187, 199, 202, 218, 221, 231, 244, 246, 248, 265, 285, 291, 293, 304, 314, 323, 327, 337, 348, 352, 356, 364, 372, 376, 431, 437, 447, 450, 523, 525], "q = (1/2, 1/2, 1/2)": [123, 127, 149, 151, 159, 167, 174, 183, 188, 203, 208, 216, 243, 248, 250, 259, 270, 284, 288, 292, 311, 323, 334, 338, 346, 350, 354, 375, 380, 385, 401, 443, 455, 482, 513, 518], "q = (1, 0, 1/2) ≡ (0, 1, 1/2)": [124, 127, 152, 153, 173, 173, 182, 187, 199, 203, 206, 210, 244, 247, 260, 276, 281, 282, 287, 303, 316, 318, 321, 338, 343, 343, 354, 369, 369, 376, 445, 445, 472, 481, 487, 490]}, "dispersion_cm-1": {"(ζ, 0, 0)": {"ζ = 0": [0, 0, 0, 137, 140, 166, 198, 201, 206, 211, 230, 234, 258, 260, 270, 276, 282, 297, 302, 305, 323, 337, 341, 348, 356, 358, 359, 373, 382, 401, 408, 418, 424, 443, 491, 558], "ζ = 1/2*": [108, 117, 142, 153, 155, 178, 180, 193, 195, 209, 223, 235, 241, 243, 272, 273, 280, 284, 287, 302, 314, 325, 325, 337, 347, 350, 360, 364, 374, 376, 420, 437, 445, 478, 490, 544], "ζ = 1": [101, 135, 138, 142, 146, 166, 187, 199, 199, 207, 217, 227, 236, 242, 248, 252, 262, 279, 297, 324, 324, 330, 333, 345, 351, 355, 358, 363, 374, 378, 418, 419, 441, 488, 521, 522]}, "(0, ζ, 0)": {"ζ = 0": [0, 0, 0, 131, 149, 165, 198, 201, 202, 207, 230, 234, 258, 260, 262, 282, 282, 297, 302, 307, 323, 337, 344, 348, 356, 358, 362, 373, 390, 401, 408, 418, 423, 441, 491, 547], "ζ = 1/2*": [70, 75, 114, 132, 156, 164, 191, 192, 201, 204, 237, 245, 247, 248, 254, 255, 260, 276, 306, 319, 338, 340, 340, 349, 357, 359, 361, 368, 368, 380, 400, 412, 462, 478, 480, 542], "ζ = 1": [101, 135, 138, 142, 146, 166, 187, 199, 199, 207, 217, 227, 236, 242, 248, 252, 262, 279, 297, 324, 324, 330, 333, 345, 351, 355, 358, 363, 374, 378, 418, 419, 441, 488, 521, 522]}, "(0, 0, ζ)": {"ζ = 0": [0, 0, 0, 138, 140, 166, 198, 201, 206, 210, 230, 234, 258, 260, 276, 282, 282, 292, 297, 302, 323, 337, 344, 349, 356, 358, 359, 373, 380, 401, 408, 418, 424, 443, 491, 558], "ζ = 1/4*": [67, 67, 116, 134, 140, 160, 186, 193, 204, 218, 229, 234, 256, 262, 270, 280, 285, 290, 304, 310, 319, 328, 340, 344, 349, 354, 359, 367, 374, 389, 413, 420, 430, 440, 516, 557], "ζ = 1/2": [105, 115, 124, 126, 149, 171, 182, 205, 212, 224, 236, 236, 237, 261, 262, 275, 276, 283, 301, 302, 304, 326, 342, 343, 351, 354, 364, 365, 372, 378, 415, 421, 433, 439, 539, 552]}}, "density_of_states": {"bin_width_cm-1": 40, "percent_of_modes": [0, 1, 3, 9, 11, 11, 12, 10, 18, 9, 5, 5, 4, 2, 0]}, "mean_frequency_cm-1": 292, "mean_frequency_by_element_cm-1": {"Ca": 246, "Fe": 156, "O": 353}, "debye_temperature_of_the_mean_frequency_K": 561, "widest_gap_cm-1": 0, "zero_point_energy_meV_per_atom": 54.4, "vibrational_free_energy_meV_per_atom": {"50 K": 54, "100 K": 53, "200 K": 45, "298 K": 27, "600 K": -64, "1000 K": -243}, "vibrational_entropy_J_per_K_mol_atoms": {"50 K": 0.6, "100 K": 3.9, "200 K": 12.9, "298 K": 20.6, "600 K": 36.4, "1000 K": 48.8}, "isochoric_heat_capacity_J_per_K_mol_atoms": {"50 K": 2.0, "100 K": 8.4, "200 K": 17.3, "298 K": 20.9, "600 K": 23.8, "1000 K": 24.5}, "isochoric_specific_heat_at_298_K_J_per_g_K": 0.712, "mean_on_site_force_constant_N_per_m": {"Ca": 160, "Fe": 96, "O": 126}, "rms_displacement_along_one_axis_at_298_K_Å": {"Ca": 0.07, "Fe": 0.087, "O": 0.079}, "rms_displacement_along_one_axis_at_0_K_Å": {"Ca": 0.044, "Fe": 0.047, "O": 0.058}, "rms_displacement_by_axis_at_298_K_Å": {"Ca": {"a": 0.07, "b": 0.071, "c": 0.07}, "Fe": {"a": 0.082, "b": 0.091, "c": 0.081}, "O": {"a": 0.077, "b": 0.08, "c": 0.077}}}, "ground_state": {"method": "r²SCAN+U", "program": "dft", "energy_above_hull_meV_per_atom": 34, "magnetic_order": "antiferromagnetic", "kind_of_order_is_decided_in_this_method": false}, "notes_on_the_results": {"notes": ["The zone's boundary is listed only where a wave doubles the cell. The softest mode there has 74% of its kinetic energy on Fe and 20% on Ca. Fe moves furthest.", "The spectrum has no gap wider than 6 cm⁻¹.", "The forces are those of its calculated antiferromagnetic order at 0 K.", "The remaining notes are on the crystal's structure and ground state.", "The lowest calculated mixture of competing phases rests on the fitted energy of Fe, with which that metal's compounds are usually off by 0.1 eV for each of its atoms, and seldom by over 0.3. Alloys and other metal-rich compounds of Fe are left out in r²SCAN+U, and one of them might lower the mixture.", "The magnetic order is undecided, since the lowest states are too close to rank with confidence.", "The gap depends on the order: in r²SCAN+U and on the same k-points, another state, with a net moment of 4.0 μB per formula unit, has a gap that is 0.25 eV narrower."]}, "run_times": {"this_property": ["r²SCAN+U single point, 100 runs (spin-polarised): from 21 s (24 atoms, 64 k-points) to 5.9 min (48 atoms, 32 k-points) on 16 vCPUs, summing to 2.2 h.", "PBEsol+U single point, 4 runs (24 atoms, spin-polarised): from 14 s (24 k-points, light settings) to 22 s (30 k-points) on 4 vCPUs (Intel Xeon), summing to 65 s.", "PBEsol+U single point (24 atoms, 147 k-points, spin-polarised): 24 s on 16 vCPUs (Intel Xeon).", "PBEsol+U search for the lowest filling of the orbitals, 2 runs (24 atoms, 12 k-points, spin-polarised, light settings): 12 to 50 s each on 4 vCPUs (Intel Xeon).", "PBEsol+U relaxation (24 atoms, 30 k-points, spin-polarised, 7 steps): 9 s on 16 vCPUs (AMD EPYC).", "PBEsol+U single point with band energies, 2 runs (24 atoms, 147 k-points, spin-polarised): 38 s (bands at 23 k-points) and 58 s (bands at 77 k-points) on 16 vCPUs (Intel Xeon).", "PBEsol+U DFPT permittivity and Born charges with their ground state (24 atoms, 48 k-points, further k-points of its own for the field's response, spin-polarised): 89 s on 16 vCPUs (AMD EPYC).", "phonopy, phonon spectrum and thermal properties from given force constants (12 atoms): 6 s on 4 vCPUs (AMD EPYC).", "phonopy, phonon density of states from given force constants (12 atoms): 3 s on 4 vCPUs (AMD EPYC).", "phonopy, phonon dispersion from given force constants (12 atoms): 1 s on 4 vCPUs (AMD EPYC).", "Together these used 36 vCPU-hours."]}}